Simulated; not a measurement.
{"material": "amorphous Hf₉₀Al₁₀ oxynitride with 14% N", "nominal_atomic_percent": {"Al": 3.54, "Hf": 31.89, "N": 9.04, "O": 55.53}, "how_its_cells_were_made": "The learned potential PET-MAD-S 1.6 cooled 6 melts of about 99 atoms (starting temperature 4400 to 4500 K) at 97 to 99 K/ps, with its pressure corrected to DFT's, to 45% of their starting temperature, and then to 300 K in a few ps. VASP, in r²SCAN+rVV10 without spin, then relaxed each glass's atoms and volume at 0 K. Springs kept the hot anions from pairing. So fast a quench leaves more disorder than a real glass has, and the composition may really crystallise or unmix.", "cell": "Number 3 of 6. One cell's values scatter about the glass's.", "atoms_in_the_cell": {"Al": 5, "Hf": 31, "N": 9, "O": 56}, "structure": {"method": "A learned potential's quench, last relaxed in r²SCAN+rVV10 by our DFT code.", "cubic_cell_side_angstrom": 10.615, "positions_angstrom": {"Al": [[3.33, 9.26, 1.67], [1.37, 0.98, 2.08], [1.51, 3.05, 10.04], [9.17, 3.7, 0.44], [6.99, 9.51, 6.67]], "Hf": [[9.62, 5.52, 8.9], [4.04, 6.47, 6.03], [0.44, 1.82, 5.09], [4.03, 0.02, 4.64], [9.25, 7.08, 6.26], [5.85, 4.07, 2.43], [6.75, 4.66, 7.42], [7.24, 1.85, 4.63], [9.22, 1.86, 8.63], [8.15, 6.86, 1.06], [1.43, 3.91, 2.7], [8.28, 9.16, 9.41], [9.03, 4.43, 3.71], [3.3, 2.65, 7.74], [6.6, 6.65, 4.28], [1.01, 7.03, 0.98], [1.3, 10.46, 9.96], [4.24, 1.5, 1.88], [3.98, 3.18, 4.7], [6.49, 9.55, 1.68], [8.99, 1.03, 1.62], [2.22, 7.5, 8.64], [6.18, 1.76, 9.72], [1.33, 8.23, 4.51], [4.57, 4.8, 10.08], [3.93, 10.07, 7.62], [3.81, 6.61, 2.7], [5.23, 7.84, 9.59], [0.0, 9.94, 7.14], [1.38, 4.83, 5.99], [8.63, 9.47, 4.25]], "N": [[2.13, 8.19, 2.55], [7.77, 0.22, 3.02], [5.31, 1.84, 3.7], [4.99, 5.1, 3.95], [8.27, 2.19, 0.08], [3.5, 1.43, 6.1], [10.05, 10.5, 9.09], [6.87, 8.14, 0.15], [1.9, 3.28, 4.57]], "O": [[4.63, 10.11, 2.69], [4.78, 7.63, 4.26], [0.06, 1.76, 3.04], [8.23, 10.12, 0.59], [10.05, 4.12, 1.89], [9.92, 7.87, 4.4], [2.72, 9.35, 5.43], [0.17, 0.14, 1.11], [1.9, 1.6, 9.14], [8.12, 6.3, 7.76], [5.04, 5.56, 1.29], [7.51, 0.87, 8.47], [1.51, 8.52, 10.39], [7.65, 3.02, 2.94], [7.44, 8.22, 5.44], [10.36, 5.5, 6.97], [5.62, 0.51, 0.6], [3.51, 6.59, 9.89], [2.43, 6.45, 4.67], [1.63, 2.54, 1.11], [5.36, 10.01, 6.1], [4.58, 8.08, 1.3], [10.44, 3.54, 9.76], [2.73, 0.18, 0.99], [0.24, 5.06, 4.14], [5.98, 6.12, 6.21], [3.8, 4.3, 6.43], [1.86, 9.7, 8.01], [7.43, 5.52, 2.6], [8.83, 8.96, 7.29], [8.27, 5.68, 5.07], [0.84, 6.15, 9.66], [6.53, 3.22, 5.92], [2.9, 3.92, 9.5], [4.55, 1.09, 8.63], [2.17, 5.58, 1.83], [10.24, 1.32, 6.91], [2.59, 0.89, 3.36], [0.55, 7.97, 6.63], [3.82, 9.28, 9.51], [2.38, 6.09, 7.25], [4.04, 7.92, 7.48], [8.43, 3.73, 8.14], [1.41, 3.22, 7.13], [9.92, 7.12, 1.84], [9.26, 7.47, 9.85], [5.27, 3.01, 0.65], [7.85, 0.16, 5.66], [9.27, 2.8, 4.93], [8.35, 5.15, 10.57], [5.5, 3.46, 8.66], [7.44, 8.11, 2.87], [5.77, 5.92, 8.93], [3.6, 3.38, 2.57], [0.03, 10.28, 4.94], [6.44, 9.02, 8.3]]}}, "density": {"method": "The volume that VASP's r²SCAN+rVV10 gave after the learned potential's quench.", "known_error": "It was 4% from the measured density (root mean square) in 45 oxide glasses and dense films.", "g_per_cm3": 9.29}, "thermal_conductivity": {"method": "Calculated by the harmonic theory of Allen and Feldman, in r²SCAN+rVV10 without spin, by our plane-wave PAW DFT code. That relaxed the cell's atoms again at its volume, to 0.003 eV/Å, and found its force constants by perturbation theory, at 500 eV and Γ. They were interpolated to 4×4×4 wavevectors, with the long-ranged forces of the Born charges. A mode's diffusivity sums its couplings to the others by the heat flux, and we gave that sum's delta function a Gaussian's standard deviation of 1.2 meV, which is four spacings of the lower half of the modes. The modes have Bose–Einstein statistics, and the structure is frozen at every temperature. Anharmonicity, the long free paths of sound waves, any electrons' heat and a film's interfaces are left out.", "known_error": "It usually reads low, and it failed its check on films. For about 55 bulk oxide glasses at room temperature, it gave a median 0.8 of the measured value, and 0.65 to 1.1 for eight in ten. About a quarter of those were measured as diffusivities, which we multiplied by our own heat capacities. For 19 oxide and nitride films the median was 0.8 too, but that range was 0.5 to 1.6, and it predicted the changes between one laboratory's films no better than assuming none. In–Zn and In–Ga–Zn oxides read 0.45 to 0.75, and no oxide of Hf or Zr could be checked. Other temperatures are nearly unchecked, and the cold values can be much lower still, as Si₃N₄'s was at 100 K.", "at_300_k_w_per_m_k": 0.863, "along_x_y_and_z_at_300_k_w_per_m_k": [0.839, 0.867, 0.883], "by_temperature_w_per_m_k": {"100 K": 0.404, "150 K": 0.567, "200 K": 0.695, "250 K": 0.792, "300 K": 0.863, "400 K": 0.953, "500 K": 1.0, "600 K": 1.04}}, "dielectric_response": {"method": "Perturbation theory in r²SCAN+rVV10 by our DFT code, on a shifted 2×2×2 mesh, with the ions' part from the harmonic modes at Γ. One soft mode can dominate that part in a cell.", "known_error": "These weren't themselves checked against measurements. In 356 oxide cells both constants were a median 2% above those of a method in VASP, whose static constant erred by about 25% against measured oxides. That one was 1.6 to 1.8 times too high for five of nine films with much La or Zr, and only 0.4 to 0.6 of the four highest measured constants, those of Nb₂O₅, SrTa₂O₆, LaLuO₃ and a bismuth borate.", "electronic_dielectric_constant": 4.77, "static_dielectric_constant": 21.5, "mean_born_charges_e": {"Al": 2.99, "Hf": 4.91, "N": -3.06, "O": -2.49}}, "run_times": ["r²SCAN+rVV10 relaxation, perturbation theory with a field and Allen–Feldman sums in our DFT code (101 atoms): 857 s on 16 vCPUs (AMD EPYC)."]}